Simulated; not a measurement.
{"formula": "Nb2InC", "space_group": "R3m", "property": "plasma frequency and Fermi velocity", "method": {"name": "r²SCAN", "program": "The DFT code and BoltzTraP2 26.3.1", "known_error": "In our tests on 28 metals, its plasma frequencies missed the measured ones by 13% in the median and were mostly too high, most of all in the magnets Fe and FeSn, at 1.7 and 2.6 times the measured."}, "notes": ["BoltzTraP2 interpolated the bands from 306 irreducible k-points. The sums over the Fermi surface are at 300 K, without spin–orbit coupling. The plasma frequency is Drude's, unscreened. All electrons are taken to have one mean free path λ, which isn't calculated. Correlations that make electrons heavier are left out."], "structure": {"cell": {"a": 3.162, "c": 21.845}, "sites": [["Nb", "3a", 0, 0, 0], ["Nb", "3a", 0, 0, 0.2225], ["In", "3a", 0, 0, 0.4441], ["C", "3a", 0, 0, 0.6113]], "relaxed_in": "r²SCAN", "starting_structure": "a calculated one from the Alexandria database"}, "values": {"plasma_frequency_eV": 4.33, "rms_fermi_velocity_1e5_m_per_s": 4.99, "resistivity_times_mean_free_path_1e-16_ohm_m2": 14.7, "lowest_plasma_frequency_eV": 2.53, "highest_plasma_frequency_eV": 4.99, "resistivity_times_mean_free_path_along_best_axis_1e-16_ohm_m2": 11.2, "resistivity_times_mean_free_path_along_worst_axis_1e-16_ohm_m2": 37.6}, "ground_state": {"method": "r²SCAN", "program": "dft", "energy_above_hull_meV_per_atom": 0, "magnetic_order": "none"}, "notes_on_the_results": {"notes": ["The plasma frequency is 4.99 eV in the ab plane and 2.53 along c, with a root mean square of 4.33. On their own k-mesh, these sums have 0.45 states per eV and atom at the Fermi level.", "The resistivity times λ is 11.2 × 10⁻¹⁶ Ω m² in the ab plane and 37.6 along c, with a harmonic mean of 14.7."]}, "run_times": {"this_property": ["r²SCAN single point with band energies, 3 runs (4 atoms, 784 k-points): from 11 s (bands at 144 k-points) to 15 s (bands at 320 k-points) on 4 vCPUs (AMD EPYC), summing to 41 s.", "BoltzTraP2, band interpolation and Boltzmann transport, 2 runs (4 atoms, 3 bands): 6 s (144 irreducible k-points) and 8 s (306 irreducible k-points) on 4 vCPUs (AMD EPYC).", "Together these used 3.7 vCPU-minutes."]}}